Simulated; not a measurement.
{"formula": "Ba2ErNpS6", "space_group": "P2_1/c", "property": "orbital make-up of the electronic states", "method": {"name": "r²SCAN+rVV10, with Löwdin's projections of the states", "program": "Our DFT code (and our DFT code for the ground state's spin–orbit coupling)", "known_error": "In our tests on 61 crystals, our DFT code and VASP agreed within 0.05 eV on a centre and 1 point on a share nine times in ten, but another choice of orbitals often changes a share by 10 to 60% of itself, and typically moves a centre by 0.1 eV, or by 0.3 for an early metal's d and 0.7 for a metal's p."}, "notes": ["Our DFT code projects the states on free atoms' orbitals, made orthogonal by Löwdin's method, and our own script averages over energy, so counts and shares are approximate.", "A shell's centre is the mean energy of the middle 80% of its filled states, over all its element's atoms, and its marks are the means around their 10% and 90% points. Its count includes its share of the bonds, so a formally empty shell has one too.", "Energies are from the valence-band top, and states are counted down to −12 eV, or −17 for Ba 5p, Er 5d, Np 6d and S 3p. A shell may have gaps between its marks, so its centre is a mean and needn't be a level. Weight in a distant band can pull a mark far out, and the centre too.", "In reality the 5f states of Np are much changed by spin–orbit coupling and by correlation, which are left out, so their figures are only a rough guide.", "The shares of the highest filled and the lowest empty state are means over any states that are degenerate with them. Those within 0.3 eV can differ, since a flatter band nearby can outweigh that state.", "The rest of the states lies in shells that aren't named, such as most elements' outer s, or in no orbital, as between the atoms. Most metals' empty p shells aren't projected on, so their neighbours' counts and shares take in part of that weight.", "The empty d shell of Ba is projected on for the shares, and not for the counts.", "The d shells of Ba, Er and Np are wide enough to take in part of the neighbours' states, so their weight in the filled states can be too high.", "These states are calculated without spin–orbit coupling, which would split Ba 5p.", "The remaining notes are on the crystal's structure and ground state.", "Er is calculated as trivalent, with its 4f electrons held in the core, so their moment and levels are left out. Its PAW file is pslibrary's, regenerated with an added f projector that was set by agreement with VASP.", "A partly filled 5f shell has several states in r²SCAN, and a calculation can end in one that is up to 0.1 eV per atom above the lowest, with another gap and another ranking of the magnetic orders.", "The ground state's moments on neptunium are the spins alone, without the orbital moments that spin–orbit coupling brings. The real moments on neptunium, and their order, may be quite different, or they may vanish.", "r²SCAN puts the filled 5f levels of neptunium too high and the empty ones too low, so the real gap may be much wider than r²SCAN's.", "r²SCAN+rVV10 can choose the wrong magnetic order, or give one to a crystal that really has none."], "structure": {"cell": {"a": 7.113, "b": 7.366, "c": 12.469, "beta": 124.84}, "sites": [["Ba", "4e", 0.2654, 0.0593, 0.7497], ["Er", "2a", 0, 0, 0], ["Np", "2d", 0.5, 0, 0.5], ["S", "4e", 0.1738, 0.0133, 0.2534], ["S", "4e", 0.2465, 0.7007, 0.0402], ["S", "4e", 0.3436, 0.2076, 0.0419]], "relaxed_in": "r²SCAN+rVV10", "starting_structure": "a calculated one from the Alexandria database"}, "values": {"filled_shells": {"Ba 5p": {"electrons_per_atom": 6.0, "centre_eV": -12.09, "lower_mark_eV": -12.7, "upper_mark_eV": -11.0}, "Er 5d": {"electrons_per_atom": 1.9, "centre_eV": null, "lower_mark_eV": null, "upper_mark_eV": -1.4}, "Np 6d": {"electrons_per_atom": 2.7, "centre_eV": null, "lower_mark_eV": null, "upper_mark_eV": -1.8}, "Np 5f": {"electrons_per_atom": 3.9, "centre_eV": -1.06, "lower_mark_eV": -2.1, "upper_mark_eV": -0.1}, "S 3p": {"electrons_per_atom": 4.8, "centre_eV": -1.84, "lower_mark_eV": -3.2, "upper_mark_eV": -0.6}}, "shares_within_0.3_eV_of_the_valence_band_top_percent": {"Np 5f": 61, "S 3p": 33, "Ba 5d": 3, "Er 5d": 1, "the rest": 1}, "shares_within_0.3_eV_of_the_conduction_band_bottom_percent": {"Np 5f": 61, "S 3p": 28, "Er 5d": 4, "Ba 5d": 1, "Np 6d": 1, "the rest": 4}, "shares_of_the_highest_filled_state_percent": {"Np 5f": 60, "S 3p": 36, "Ba 5d": 3, "the rest": 1}, "shares_of_the_lowest_empty_state_percent": {"Np 5f": 63, "S 3p": 24, "Er 5d": 7, "Ba 5d": 2, "the rest": 4}}, "ground_state": {"method": "r²SCAN+rVV10", "program": "Our DFT code, and our DFT code for spin–orbit coupling", "energy_above_hull_meV_per_atom": 49, "magnetic_order_without_4f_moments": "antiferromagnetic"}, "notes_on_the_results": {"notes": ["Part of Er 5d lies far down, among the s bands, which pull its lower mark down to −11.5 eV, and can pull its centre too, which comes out at −3.64 eV, so neither is given as a value.", "Part of Np 6d lies far down, among the s bands, which pull its lower mark down to −11.9 eV, and can pull its centre too, which comes out at −4.40 eV, so neither is given as a value.", "The highest energy at which Ba 5p holds most of the states is −11.84 eV, with no empty range between that and the next filled states.", "The remaining notes are on the crystal's structure and ground state.", "The earlier builds can't add it with PAW files that hold 4f electrons in the core. The runs started from the ground state's moments, but not from its filling of the f orbitals, and may have ended in another. The two runs' gaps are 0.73 eV with the coupling and 0.82 eV without it, and the gap that is given adds that change to the ground state's own. The run with the coupling was started afresh, and also from the state without it. The starts ended within 0.1 meV per atom of each other, and the first is given. The spins' common axis was held where it started, and another may be lower in energy."]}, "run_times": {"this_property": ["Our DFT code, r²SCAN+rVV10 single point with density of states, 2 runs (40 atoms, 36 k-points, 192-point k-mesh for the density of states, spin-polarised): 32 to 34 min each on 16 vCPUs (Intel Xeon).", "Of these, the runs added for the analysis of the shells (methods run: r²SCAN+rVV10) used 8.5 vCPU-hours.", "Of these, the runs added for the analysis of the band edges (methods run: r²SCAN+rVV10) used 9.2 vCPU-hours.", "A calculation may also rest on runs that weren't added for it."]}}